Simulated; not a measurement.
{"formula": "Ca2Ir3PtGa4", "space_group": "P-4m2", "property": "electric field gradients and quadrupole couplings", "method": {"name": "r²SCAN", "program": "dft", "known_error": "These runs use's own PAW data, which differ from the ground state's."}, "notes": ["The gradients are for atoms at rest. Vzz is the tensor's principal value of largest size. A coupling is the size of eQVzz/h, for the isotope's tabulated quadrupole moment Q (Stone, IAEA, INDC(NDS)-0833, 2021). A site's number counts its element's sites in the structure's order.", "Spin–orbit coupling is left out, which can move the gradients at and beside Ir and Pt. In our tests it moved some heavy elements' by next to nothing, and Bi's in Bi₂Se₃ by over half.", "We haven't compared a gradient at Pt with measurement, so the known error doesn't cover it."], "caution": "Some of these results are doubtful; see the notes after them.", "values": {"sites": {"Ca": {"Vzz_1e21_V_per_m2": 0.83, "asymmetry": 0.57, "isotope": "43Ca", "quadrupole_coupling_size_MHz": 0.821, "highest_NQR_line_MHz": 0.17}, "Ir1": {"Vzz_1e21_V_per_m2": 18.0, "asymmetry": 0.0, "Vzz_axis": "along c", "isotope": "191Ir", "quadrupole_coupling_size_MHz": 354, "highest_NQR_line_MHz": 177}, "Ir2": {"Vzz_1e21_V_per_m2": -12.2, "asymmetry": 0.05, "Vzz_axis": "along c (towards a neighbouring Ga)", "isotope": "191Ir", "quadrupole_coupling_size_MHz": 240, "highest_NQR_line_MHz": 120}, "Pt": {"Vzz_1e21_V_per_m2": 27.8, "asymmetry": 0.0}, "Ga1": {"Vzz_1e21_V_per_m2": -0.53, "asymmetry": 0.0, "isotope": "69Ga", "quadrupole_coupling_size_MHz": 2.19, "highest_NQR_line_MHz": 1.1}, "Ga2": {"Vzz_1e21_V_per_m2": -0.6, "asymmetry": 0.0, "isotope": "69Ga", "quadrupole_coupling_size_MHz": 2.5, "highest_NQR_line_MHz": 1.25}, "Ga3": {"Vzz_1e21_V_per_m2": -5.62, "asymmetry": 0.72, "isotope": "69Ga", "quadrupole_coupling_size_MHz": 23.2, "highest_NQR_line_MHz": 12.6}}}, "structure": {"cell": {"a": 4.201, "c": 10.316}, "sites": [["Ca", "2g", 0, 0.5, 0.2467], ["Ir", "1a", 0, 0, 0], ["Ir", "2g", 0, 0.5, 0.6313], ["Pt", "1b", 0.5, 0.5, 0], ["Ga", "1c", 0.5, 0.5, 0.5], ["Ga", "1d", 0, 0, 0.5], ["Ga", "2g", 0, 0.5, 0.869]], "relaxed_in": "r²SCAN", "starting_structure": "a calculated one from the Alexandria database"}, "ground_state": {"method": "r²SCAN", "program": "dft", "energy_above_hull_meV_per_atom": 3, "magnetic_order": "none"}, "notes_on_the_results": {"notes": ["By Löwdin's projections in the DFT code, Ir1's d orbitals hold 8.17 electrons, and dxy + dx²−y² − (dxz + dyz)/2 − dz² is −0.17, with z along the axis of Vzz; Ir2's d orbitals hold 8.25 electrons, and dxy + dx²−y² − (dxz + dyz)/2 − dz² is +0.07, with z along the axis of Vzz. These counts move charge from anions to cations, so they compare only between sites with like neighbours, and to about 0.03 electron. A positive imbalance makes Vzz more positive, but uneven p orbitals, which aren't counted, often outweigh it.", "The gradient at Pt is what is left of large parts that cancel.", "The gradient at Ir1 and Ir2 is less sure than the known error says.", "At Ca, Pt, Ga1, Ga2 and Ga3, a coarser mesh of k-points may change the gradient by up to a quarter, or by 0.04 × 10²¹ V/m² where it is small."]}, "run_times": {"this_property": ["r²SCAN single point with electric field gradients (10 atoms, 2,250 k-points): 83 s on 4 vCPUs (Intel Xeon).", "r²SCAN single point with electric field gradients on a coarser k-mesh as a check (10 atoms, 1,024 k-points): 75 s on 4 vCPUs (Intel Xeon).", "r²SCAN single point (10 atoms, 486 k-points): 47 s on 4 vCPUs (AMD EPYC).", "Together these used 14 vCPU-minutes."]}}